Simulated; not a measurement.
{"formula": "Ca(OH)Cl", "space_group": "P6_3mc", "property": "point defect", "of": {"defect": "O vacancy"}, "method": {"name": "HSE06 supercell at one k-point, with the atoms held where r²SCAN left them after a search in PBEsol, and corrected for its size", "program": "VASP 6.6.1, with our DFT code for the band gap and the permittivities, and pydefect 0.10.1 for the correction", "known_error": "Seven anion vacancies' levels were 0.5 eV from measured ones on average."}, "notes": ["Charges from +2 to −2 were calculated, in a supercell of 56 atoms whose images lie 10.2 Å apart. There, at one mean-value k-point, away from Γ, VASP relaxed nine defect structures with PBEsol, and then, with r²SCAN, the best at each charge that the defect held. A relaxation stops, often at its first step in the second functional, once it is predicted to gain under 4 meV more in the first or 8 meV in the second, and that gain is counted. One that runs out of steps may have up to 50 meV left. The size correction (after Kumagai and Oba) uses a static permittivity of 6.2 to 7.0 by axis.", "The remaining notes are on the crystal's structure and ground state.", "The gap in r²SCAN is typically 20 to 30% too narrow, by our tests."], "caution": "Some of these results are doubtful; see the notes after them.", "structure": {"cell": {"a": 3.866, "c": 9.81}, "sites": [["Ca", "2b", "1/3", "2/3", 0], ["O", "2a", 0, 0, 0.0667], ["H", "2a", 0, 0, 0.1652], ["Cl", "2b", "1/3", "2/3", 0.3164]], "relaxed_in": "r²SCAN", "starting_structure": "a calculated one from the Materials Project"}, "values": {"host_band_gap_eV": 6.89, "stable_charges": [2, 0], "further_charges_may_be_stable": true, "transition_levels": [{"charges": "+2/0", "above_valence_band_eV": 2.61, "below_conduction_band_eV": 4.29}]}, "ground_state": {"method": "r²SCAN", "program": "our DFT code", "energy_above_hull_meV_per_atom": 0, "magnetic_order": "none"}, "notes_on_the_results": {"notes": ["VASP then ran HSE06 on four of the defect's structures and on the perfect cell, with the atoms held. Those are the states that were stable in r²SCAN or might become so, and the hybrid hasn't tested any other charge. The valence-band top is the perfect cell's highest level, moved by r²SCAN's step from its k-point to the true top, and the gap of 6.9 eV is HSE06's by our DFT code.", "As the Fermi level rises through the gap, the defect's charge goes from +2 to 0. (+2/0) lies 2.61 eV above the valence-band top and 4.29 eV below the conduction-band bottom. It takes more than one electron at once (negative U), and there the charge +1 lies 1.25 eV higher. No negative state was found to be stable in the gap (though the crossing (0/−1) lies only 0.19 eV inside the conduction band).", "Counting from the valence-band top, the study from r²SCAN's energies, in the same gap, has (+2/0) at 2.46 eV.", "At a charge of +2, one H atom nearby moves 1.5 Å away from the site, and then has 2 Cl at 1.55 Å. At a charge of 0, one H atom nearby moves 1.1 Å, into the empty site, and then has 3 Ca at 2.29 Å.", "At a charge of 0 it has in effect become H on O's site beside a vacancy of H. No barrier to that change was calculated, so a plain vacancy may persist, with other levels. Only the nearest neighbours are listed, so longer bonds may be left out.", "The study in r²SCAN has these doubts, which the hybrid hasn't tested. With the Fermi level at the valence-band top, Cl on O's site and a distant vacancy of Cl together cost 0.6 eV less, so there this vacancy may turn into such a pair.", "HSE06 often makes so wide a gap too narrow, by a few tenths of an eV or, in the widest, by over 2 eV, so levels may lie further from one edge or both than is given, and one just inside the true gap may be missed."]}, "run_times": {"this_property": ["Our DFT code, r²SCAN single point (8 atoms, 108 k-points): 7 s on 4 vCPUs (Intel Xeon).", "Our DFT code, HSE06 single point with band energies (8 atoms, 50 k-points, bands at 1 k-point): 7 s on 16 vCPUs (AMD EPYC).", "Our DFT code, r²SCAN single point with band energies (8 atoms, 192 k-points, bands at 4 k-points): 8 s on 4 vCPUs (Intel Xeon).", "Our DFT code, r²SCAN DFPT Γ-point phonons, permittivity and Born charges with their ground state (8 atoms, 108 k-points, further k-points of its own for the field's response): 23 s on 4 vCPUs (AMD EPYC).", "pydefect, finite-size charge corrections, 15 runs: 2 to 3 s each on 4 vCPUs, summing to 35 s.", "Its runs, timed or not, include those on the perfect crystal, and the semilocal search for the defect's structures."]}}